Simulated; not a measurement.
{"formula": "La2Pd5Ga5", "space_group": "Pmmm", "property": "relaxed structure and formation energy", "method": {"name": "r²SCAN", "program": "dft", "known_error": "On alloys and other crystals with few anions or none in our tests, it missed measured formation enthalpies by 0.05 eV per atom and volumes by 1.5% on average. Its competing phases and elements may have used any of our builds. Put on one zero, their energies agreed within 0.13 meV per atom in nine of ten, but about one magnetic run in fifty ended in another state."}, "notes": ["A learned potential took the relaxation's first steps, and DFT finished it. No distortion of lower symmetry was looked for, except any that an order of spins or orbitals brings, so the crystal may be unstable against one.", "The hull is built from a list of measured and predicted phases of these elements, in the same method. Most of those were relaxed by a learned potential and then loosely by DFT, which in a few left the potential's cell as it was.", "In our tests the cohesive energies of 22 transition metals missed by 0.4 eV per atom on average, and a compound carries its elements' errors in proportion.", "The states at the Fermi level are averaged over about 0.1 eV.", "A label such as La1 counts that element's sites, in the structure's order.", "The formation energy is relative to double hcp La, fcc Pd (ferromagnetic in r²SCAN, unlike the real metal; the moments lower that metal by about 10 meV per Pd atom) and α-Ga.", "Our list of phases has no other structure of this formula, so none was compared."], "values": {"formation_energy_eV_per_atom": -0.807, "energy_above_hull_meV_per_atom": 36, "cohesive_energy_eV_per_atom": 4.35, "band_gap_eV": 0.0, "states_at_fermi_level_per_eV_per_atom": 0.52, "unenhanced_sommerfeld_coefficient_mJ_per_K2_per_mol_of_atoms": 1.23, "density_g_per_cm3": 8.72, "volume_Å3_per_atom": 18.38, "magnetic_order": "none", "dimensions_of_bonding": 3, "is_polar": false, "nearest_neighbours_Å": {"Pd–Ga": 2.61, "La–Pd": 2.96}, "neighbours": {"La1": "6 Pd (2 at 2.96 and 4 at 3.11 Å) and 12 Ga (4 at 3.46 and 8 at 3.55 Å)", "La2": "10 Pd (2 at 3.17, 4 at 3.22 and 4 at 3.46 Å) and 8 Ga at 3.40 Å", "Pd1": "4 Ga at 2.64 Å, 4 Pd at 2.79 Å and 4 La at 3.46 Å [distorted icosahedron]", "Pd2": "4 Ga at 2.61 Å, 4 Pd (2 at 2.79 and 2 at 3.04 Å) and 3 La (1 at 2.96 and 2 at 3.22 Å)", "Pd3": "6 Ga (2 at 2.67 and 4 at 2.70 Å), 3 Pd (2 at 3.04 and 1 at 3.11 Å) and 3 La (2 at 3.11 and 1 at 3.17 Å)", "Ga1": "4 Pd at 2.67 Å, 4 Ga at 2.80 Å and 4 La at 3.46 Å [distorted icosahedron]", "Ga2": "5 Pd (2 at 2.61, 1 at 2.64 and 2 at 2.70 Å), 3 Ga (1 at 2.66, 1 at 2.73 and 1 at 2.80 Å) and 4 La (2 at 3.40 and 2 at 3.55 Å) [icosahedron]"}, "lowest_mixture_of_other_formulas": [{"formula": "LaPd2Ga2", "space_group": "P4/nmm", "share_of_atoms": 0.417, "formation_energy_eV_per_atom": -0.87, "structure_is_from": "the Materials Project"}, {"formula": "LaPd6Ga4", "space_group": "P-6m2", "share_of_atoms": 0.306, "formation_energy_eV_per_atom": -0.795, "structure_is_from": "Alexandria"}, {"formula": "La2Pd3Ga5", "space_group": "Ibam", "share_of_atoms": 0.278, "formation_energy_eV_per_atom": -0.854, "structure_is_from": "Alexandria"}], "energy_above_that_mixture_meV_per_atom": 36}, "structure": {"cell": {"a": 4.332, "b": 5.387, "c": 9.452}, "sites": [["La", "1a", 0, 0, 0], ["La", "1g", 0, 0.5, 0.5], ["Pd", "1d", 0.5, 0, 0.5], ["Pd", "2q", 0, 0, 0.3133], ["Pd", "2r", 0, 0.5, 0.1645], ["Ga", "1f", 0.5, 0.5, 0], ["Ga", "4v", 0.5, 0.2534, 0.2603]], "relaxed_in": "r²SCAN", "before_relaxation": {"source": "a calculated one from the Alexandria database", "space_group": "Pmmm", "cell": {"a": 4.344, "b": 5.446, "c": 9.548}, "sites": [["La", "1a", 0, 0, 0], ["La", "1g", 0, 0.5, 0.5], ["Pd", "1d", 0.5, 0, 0.5], ["Pd", "2q", 0, 0, 0.3106], ["Pd", "2r", 0, 0.5, 0.163], ["Ga", "1f", 0.5, 0.5, 0], ["Ga", "4v", 0.5, 0.2545, 0.2637]]}}, "notes_on_the_results": {"notes": ["The relaxed crystal is itself among the listed phases, one from Alexandria.", "No lower state came from starting with parallel spins."]}, "run_times": {"relaxation_and_ground_state": ["The learned potential PET-MAD, first guess at the structure, which DFT may not use (12 atoms): 13 s on 4 vCPUs (Intel Xeon).", "r²SCAN single point, 5 runs (12 atoms): from 13 s (150 k-points, light settings) to 29 s (392 k-points) on 4 vCPUs (AMD EPYC), summing to 1.9 min.", "r²SCAN relaxation (12 atoms, 180 k-points, 5 steps): 12 s on 16 vCPUs (AMD EPYC).", "r²SCAN single point with band energies (12 atoms, 210 k-points, bands at 195 k-points): 16 s on 16 vCPUs (Intel Xeon).", "Together these used 16 vCPU-minutes."]}}